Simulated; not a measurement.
{"formula": "ScVP", "space_group": "Pnma", "property": "electric field gradients and quadrupole couplings", "method": {"name": "r²SCAN", "program": "dft", "known_error": "In our tests on 74 crystals, none a known magnet or with a U, 83 quadrupole couplings lay typically 10% from the measured ones, but small ones can be far off, and in four salts with nearly degenerate d orbitals Fe's Mössbauer splittings were mostly 1.6 to 3 times too large."}, "notes": ["The gradients are for atoms at rest. Vzz is the tensor's principal value of largest size. A coupling is the size of eQVzz/h, for the isotope's tabulated quadrupole moment Q (Stone, IAEA, INDC(NDS)-0833, 2021).", "The gradients are those of the magnetic state, whose order, uneven filling of the orbitals or slight distortion can give a site a gradient or an asymmetry that the structure's symmetry forbids. Where it makes a site's atoms differ, the largest is given. An NQR line leaves out the hyperfine field of that order, which would split it."], "caution": "Some of these results are doubtful; see the notes after them.", "structure": {"cell": {"a": 6.616, "b": 3.512, "c": 7.844}, "sites": [["Sc", "4c", 0.0443, 0.25, 0.1647], ["V", "4c", 0.1233, 0.25, 0.5525], ["P", "4c", 0.2594, 0.25, 0.8607]], "relaxed_in": "r²SCAN", "starting_structure": "a calculated one from the Open Quantum Materials Database"}, "values": {"sites": {"Sc": {"Vzz_1e21_V_per_m2": -0.95, "asymmetry": 0.95, "isotope": "45Sc", "quadrupole_coupling_size_MHz": 5.06, "highest_NQR_line_MHz": 0.978}, "V": {"Vzz_1e21_V_per_m2": -2.43, "asymmetry": 0.49, "Vzz_axis": "at 86° to its shortest bond (to P)", "isotope": "51V", "quadrupole_coupling_size_MHz": 3.05, "highest_NQR_line_MHz": 0.637}, "P": {"Vzz_1e21_V_per_m2": -0.85, "asymmetry": 0.65}}}, "ground_state": {"method": "r²SCAN", "program": "dft", "energy_above_hull_meV_per_atom": 8, "magnetic_order": "antiferromagnetic", "kind_of_order_is_decided_in_this_method": false}, "notes_on_the_results": {"notes": ["By Löwdin's projections, V's d orbitals hold 4.08 electrons, and dxy + dx²−y² − (dxz + dyz)/2 − dz² is −0.14, with z along the axis of Vzz. These counts move charge from anions to cations, so they compare only between sites with like neighbours, and to about 0.03 electron. A positive imbalance makes Vzz more positive, but uneven p orbitals, which aren't counted, often outweigh it.", "At Sc and P, a coarser mesh of k-points may change the gradient by up to a quarter, or by 0.04 × 10²¹ V/m² where it is small.", "Where the asymmetry is near 1, Vzz's sign and axis say little.", "The remaining notes are on the crystal's structure and ground state.", "The crystal lies 8 meV per atom above another structure of this formula, one from Alexandria in space group P4/nmm.", "The magnetic order is undecided, since the lowest states are too close to rank with confidence. Only some starts reach its moments, and DFT often gives such a metal moments that the real one lacks, so this one's may not be real."]}, "run_times": {"this_property": ["r²SCAN single point with electric field gradients, 2 runs (12 atoms, spin-polarised): 61 s (480 k-points) and 1.7 min (1,008 k-points) on 16 vCPUs (AMD EPYC).", "r²SCAN single point (12 atoms, 480 k-points, spin-polarised): 68 s on 16 vCPUs (AMD EPYC).", "Together these used 61 vCPU-minutes."]}}